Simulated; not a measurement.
{"formula": "C15H11Cl2N3O2S", "space_group": "P-1", "property": "relaxed structure and formation energy", "method": {"name": "r²SCAN+rVV10", "program": "dft", "known_error": "On molecular and organic crystals with hydrogen in our tests, none with a Hubbard U, it put 14 formation energies 0.1 eV per atom below their measured enthalpies, and made volumes 5% too small, on average. Its competing phases and elements may have used any of our builds. Put on one zero, their energies agreed within 0.13 meV per atom in nine of ten, but about one magnetic run in fifty ended in another state."}, "notes": ["The hull is built from a list of measured and predicted phases of these elements, in the same method. Most of those were relaxed by a learned potential and then loosely by DFT, which in a few left the potential's cell as it was.", "The formation energy leaves out zero-point energy, which matters with so much hydrogen, and in our tests those of compounds rich in N–H bonds lay 0.06 to 0.19 eV per atom below their measured enthalpies.", "The cohesive energy is relative to free atoms, and not to free molecules.", "An organic compound can lie far above the hull and still keep, since its bonds change only over high barriers.", "The groups are judged by their atoms' distances, and leave out bonds to metals.", "A label such as C1 counts that element's sites, in the structure's order.", "The formation energy is relative to graphite, H₂ molecules, O₂ molecules, N₂ molecules, orthorhombic S₈ and Cl₂ molecules.", "Our list of phases has no other structure of this formula, so none was compared.", "In a crystal of molecules, the gap in r²SCAN+rVV10 was typically 35 to 45% narrower than by G₀W₀ in our tests."], "structure": {"cell": {"a": 7.451, "b": 10.027, "c": 11.795, "alpha": 111.1, "beta": 104.8, "gamma": 95.5}, "sites": [["C", "2i", 0.0084, 0.2749, 0.3057], ["C", "2i", 0.0206, 0.829, 0.9204], ["C", "2i", 0.084, 0.6593, 0.3177], ["C", "2i", 0.0958, 0.8112, 0.8209], ["C", "2i", 0.1667, 0.2366, 0.1076], ["C", "2i", 0.1925, 0.505, 0.865], ["C", "2i", 0.1961, 0.3389, 0.3329], ["C", "2i", 0.27, 0.7518, 0.3417], ["C", "2i", 0.2787, 0.8694, 0.3053], ["C", "2i", 0.2767, 0.3193, 0.2347], ["C", "2i", 0.3822, 0.0833, 0.6233], ["C", "2i", 0.3879, 0.1968, 0.5819], ["C", "2i", 0.4388, 0.7221, 0.4022], ["C", "2i", 0.4508, 0.9525, 0.3225], ["C", "2i", 0.479, 0.3868, 0.2709], ["H", "2i", 0.0552, 0.71, 0.6187], ["H", "2i", 0.0599, 0.5814, 0.1259], ["H", "2i", 0.1067, 0.8954, 0.018], ["H", "2i", 0.214, 0.4634, 0.6865], ["H", "2i", 0.2275, 0.2188, 0.0303], ["H", "2i", 0.281, 0.4064, 0.4309], ["H", "2i", 0.2473, 0.019, 0.6104], ["H", "2i", 0.2569, 0.2205, 0.5353], ["H", "2i", 0.4325, 0.637, 0.4383], ["H", "2i", 0.4535, 0.0454, 0.2962], ["H", "2i", 0.4415, 0.4311, 0.1059], ["O", "2i", 0.0228, 0.6553, 0.4036], ["O", "2i", 0.4053, 0.5842, 0.624], ["N", "2i", 0.0102, 0.4215, 0.8103], ["N", "2i", 0.2841, 0.5083, 0.783], ["N", "2i", 0.4663, 0.5837, 0.8212], ["S", "2i", 0.2865, 0.5933, 0.0246], ["Cl", "2i", 0.0698, 0.9211, 0.2474], ["Cl", "2i", 0.3243, 0.9055, 0.8573]], "relaxed_in": "r²SCAN+rVV10", "before_relaxation": {"source": "a measured one from the Crystallography Open Database", "space_group": "P-1", "cell": {"a": 7.498, "b": 10.449, "c": 11.861, "alpha": 110.37, "beta": 104.62, "gamma": 96.57}, "sites": [["C", "2i", 0.0113, 0.2733, 0.3023], ["C", "2i", 0.0127, 0.8272, 0.9178], ["C", "2i", 0.0809, 0.6643, 0.3151], ["C", "2i", 0.0902, 0.8099, 0.8214], ["C", "2i", 0.1724, 0.2379, 0.1102], ["C", "2i", 0.1912, 0.5026, 0.863], ["C", "2i", 0.1973, 0.3378, 0.3302], ["C", "2i", 0.2661, 0.7556, 0.3375], ["C", "2i", 0.2734, 0.8698, 0.3039], ["C", "2i", 0.2795, 0.3198, 0.2344], ["C", "2i", 0.3918, 0.0819, 0.6283], ["C", "2i", 0.3947, 0.1916, 0.5897], ["C", "2i", 0.4337, 0.727, 0.3941], ["C", "2i", 0.4433, 0.9512, 0.3205], ["C", "2i", 0.4811, 0.3902, 0.2716], ["H", "2i", 0.0442, 0.714, 0.6339], ["H", "2i", 0.0518, 0.5815, 0.1383], ["H", "2i", 0.0849, 0.8824, 0.0012], ["H", "2i", 0.2232, 0.4597, 0.702], ["H", "2i", 0.2256, 0.2268, 0.0455], ["H", "2i", 0.2683, 0.3937, 0.4137], ["H", "2i", 0.2766, 0.0294, 0.6196], ["H", "2i", 0.2819, 0.2113, 0.5529], ["H", "2i", 0.4313, 0.6535, 0.4213], ["H", "2i", 0.4462, 0.0276, 0.2973], ["H", "2i", 0.4629, 0.3906, 0.1046], ["O", "2i", 0.0193, 0.6629, 0.4004], ["O", "2i", 0.4063, 0.5769, 0.6232], ["N", "2i", 0.0105, 0.4187, 0.81], ["N", "2i", 0.2808, 0.5062, 0.7815], ["N", "2i", 0.463, 0.5817, 0.8191], ["S", "2i", 0.2852, 0.5897, 0.02], ["Cl", "2i", 0.0629, 0.9162, 0.2477], ["Cl", "2i", 0.3203, 0.8996, 0.8583]]}}, "values": {"formation_energy_eV_per_atom": -0.129, "energy_above_hull_meV_per_atom": 304, "cohesive_energy_eV_per_atom": 5.04, "band_gap_eV": 2.89, "gap_is_direct": false, "least_direct_gap_eV": 2.97, "density_g_per_cm3": 1.57, "volume_Å3_per_atom": 11.43, "magnetic_order": "none", "covalent_groups_of_non_metals_per_formula_unit": {"C15H11Cl2N3O2S": 1}, "dimensions_of_bonding": 0, "is_polar": false, "nearest_neighbours_Å": {"H–N": 1.02, "C–H": 1.08, "C–O": 1.22, "C–N": 1.33, "C–C": 1.39, "C–S": 1.68, "C–Cl": 1.73}, "neighbours": {"C1, C2, C5, C7, C11, C12, C13 and C14": "1 H at 1.08 to 1.09 Å and 2 C at 1.39 to 1.40 Å (C–C–C 118 to 121°)", "C3 and C15": "1 O at 1.22 to 1.23 Å, 1 N at 1.37 to 1.38 Å and 1 C at 1.48 to 1.49 Å", "C4 and C9": "2 C at 1.39 Å (121 to 122° apart) and 1 Cl at 1.73 to 1.74 Å", "C6": "2 N at 1.33 and 1.38 Å (115° apart) and 1 S at 1.68 Å", "C8 and C10": "3 C at 1.39 to 1.49 Å", "H1, H3, H5, H6, H7, H8, H9 and H10": "1 C at 1.08 to 1.09 Å", "H2 and H11": "1 N at 1.02 to 1.03 Å, facing 1 S at 2.32 to 2.41 Å (N–H···S 149 to 165°)", "H4": "1 N at 1.03 Å, facing 1 O at 1.84 Å (N–H···O 130°)", "O1 and O2": "1 C at 1.22 to 1.23 Å", "N1": "1 H at 1.03 Å and 2 C at 1.38 Å (C–N–C 128°)", "N2 and N3": "1 H at 1.02 to 1.03 Å, 1 C at 1.33 to 1.37 Å and 1 N at 1.37 Å (C–N–N 115 to 123°)", "S": "1 C at 1.68 Å", "Cl1 and Cl2": "1 C at 1.73 to 1.74 Å"}, "lowest_mixture_of_other_formulas": [{"formula": "C", "share_of_atoms": 0.412}, {"formula": "NH4Cl", "space_group": "P-43m", "share_of_atoms": 0.353, "formation_energy_eV_per_atom": -0.706, "structure_is_from": "the Materials Project"}, {"formula": "NH4HCO3", "space_group": "Pccn", "share_of_atoms": 0.147, "formation_energy_eV_per_atom": -0.965, "structure_is_from": "the Materials Project"}, {"formula": "C3H3O3N3", "space_group": "C2/c", "share_of_atoms": 0.059, "formation_energy_eV_per_atom": -0.711, "structure_is_from": "the Materials Project"}, {"formula": "S", "share_of_atoms": 0.029}], "energy_above_that_mixture_meV_per_atom": 304}, "measured": ["Measured at an unlisted temperature: a = 7.498 Å, b = 10.449 Å, c = 11.861 Å, α = 110.37°, β = 104.62° and γ = 96.57° (Ali et al., Acta Crystallographica E, 2004; COD 2204220). The relaxed volume is 5.4% smaller. In the measured cell, the relaxed fractional coordinates put every atom but H within 0.13 Å of its measured place, and every H within 0.47 Å. A measured place of H is often rough, above all where it was found with X-rays, which hardly see H and put it too near the atom that it is bonded to."], "notes_on_the_results": {"notes": ["DFT reaches this structure both by itself and after a learned potential has taken the relaxation's first steps. No distortion of lower symmetry was looked for, except any that an order of spins or orbitals brings, so the crystal may be unstable against one.", "Its volume ends 5% smaller than in the measured structure from which it began. The calculation leaves out thermal and zero-point expansion.", "The strongest bonds, judged by their lengths, form separate C₁₅H₁₁O₂N₃SCl₂ groups, and the shortest contact between those is H–O at 2.22 Å. Between atoms other than H it is C–C at 3.24 Å.", "No moments survive from a start with parallel spins.", "The band gap is indirect, from the zone-boundary point k = (0.5, −0.5, 0) to the zone-boundary point k = (0, 0.5, −0.5). The least direct gap lies at the zone-boundary point k = (0, 0, 0.5). Here k is in the reciprocal axes of the conventional cell."]}, "run_times": {"relaxation_and_ground_state": ["The learned potential PET-MAD, first guess at the structure, which DFT may not use (68 atoms): 59 s on 4 vCPUs (AMD EPYC).", "r²SCAN+rVV10 single point, 2 runs (68 atoms, 12 k-points, spin-polarised): 24 to 25 s each on 16 vCPUs (Intel Xeon).", "r²SCAN+rVV10 relaxation, 4 runs (68 atoms): from 18 s (12 k-points, 2 steps) to 87 s (12 k-points, 17 steps) on 16 vCPUs, summing to 2.9 min.", "r²SCAN+rVV10 single point with band energies, 2 runs (68 atoms, 12 k-points): 51 s (bands at 51 k-points) and 53 s (bands at 66 k-points) on 16 vCPUs (Intel Xeon).", "Together these used 90 vCPU-minutes."]}}